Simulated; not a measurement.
{"formula": "Cs2SnBr5Cl", "space_group": "I4mm", "property": "Mössbauer parameters", "of": {"nucleus": "119Sn"}, "method": {"name": "r²SCAN+rVV10", "program": "dft", "known_error": "In our tests its isomer shifts missed 27 measured ones by 0.12 mm/s on average, and its splittings were typically a quarter off, and too large for tin(II)."}, "notes": ["The parameters are for atoms at rest. Velocities are for the γ ray of 23.87 keV. The splitting has the sign of eQVzz, for the excited level's tabulated quadrupole moment Q of −132 mb (Stone, IAEA, INDC(NDS)-0833, 2021).", "The isomer shift is against CaSnO₃ or SnO₂, from the density at the nucleus by a straight line that is fitted to the measured shifts of 27 sites. How well it ranks similar crystals hasn't been tested.", "Spin–orbit coupling is left out, which can move the gradients at and beside Sn. In our tests it moved some heavy elements' by next to nothing, and Bi's in Bi₂Se₃ by over half.", "The remaining notes are on the crystal's structure and ground state.", "The gap of a halide in r²SCAN+rVV10 is typically 25 to 35% too narrow, by our tests."], "values": {"sites": {"Sn": {"isomer_shift_mm_per_s": 0.98, "quadrupole_splitting_mm_per_s": -0.02, "Vzz_1e21_V_per_m2": 0.25, "asymmetry": 0, "Vzz_axis": "along c (along its bonds to Br and Cl)"}}}, "structure": {"cell": {"a": 7.563, "c": 10.735}, "sites": [["Cs", "4b", 0, 0.5, 0], ["Sn", "2a", 0, 0, 0.2506], ["Br", "2a", 0, 0, 0.006], ["Br", "8c", 0.2449, 0.2449, 0.2503], ["Cl", "2a", 0, 0, 0.4802]], "relaxed_in": "r²SCAN+rVV10", "starting_structure": "a calculated one from the Alexandria database"}, "ground_state": {"method": "r²SCAN+rVV10", "program": "dft", "energy_above_hull_meV_per_atom": 2, "magnetic_order": "none"}, "notes_on_the_results": {"notes": ["By Löwdin's projections, Sn's valence shell holds 1.14 s and 1.88 p electrons, of which the p orbital along the axis of Vzz holds 0.61 electrons, and the two across it 0.63 each on average. These counts move charge from anions to cations, so they compare only between sites with like neighbours, and to about 0.03 electron. In our tests an imbalance of under 0.2 electron followed the gradient poorly. In a few test crystals an s electron was worth about +3.6 mm/s of shift, and a p electron −0.4."]}, "run_times": {"this_property": ["r²SCAN+rVV10 single point with electric field gradients (9 atoms, 5×5×5 k-mesh): 28 s on 4 vCPUs (Intel Xeon).", "r²SCAN+rVV10 single point (9 atoms, 5×5×5 k-mesh): 36 s on 4 vCPUs (Intel Xeon).", "Together these used 4.3 vCPU-minutes."]}}